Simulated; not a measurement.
{"material": "Cu(111) on YAlO₃(001) (orthorhombic perovskite structure)", "family": "metal films on oxides and halides", "design": {"metal": "Cu(111)", "substrate": "YAlO3(001)"}, "interface": "Cu(111) on YAlO₃(001) (orthorhombic perovskite structure)", "metal_structure": "fcc", "model": "A clean film on a clean face, at 0 K. It is strained to a common cell with at least six of its atoms to a layer, and never to a smaller one or a multiple of that, even where the two lattices match, so it usually meets the face at many different sites. The work of adhesion is the work to part them, or twice the metal's surface energy if that is less. The contact angle follows from it by the Young–Dupré equation.", "method": "r²SCAN+rVV10 with PAW at 450 eV, in the DFT code. The learned potential PET-MAD searched for the face's reconstruction and the film's placing, and DFT relaxed the lowest that it found, with the ceramic's lower half held and the film's outer layers rigid. There is no dipole correction. Each material's crystal and surface energy, and an insulator's band edges, were calculated once beforehand, and aren't among this design's timed runs.", "check_against_measurements": {"summary": "The work of adhesion was compared with published wetting, mostly read at second hand (Harding 1970, Ogino 1973, Li 1992, Gladkikh 2015, and others). Nearly all is of liquid drops, whose works were divided by 0.78, the median ratio of the liquids' measured tensions to the calculated surface energies. On 46 pairs, changes were 0.73 J/m² off, against 0.84 for predicting none, but changes of substrate alone were no better than predicting none, and Fe, Co and Ni on silica came out about 1 J/m² too low. So the least change is supported only for a change of metal. A single contact angle, fitted to all pairs, does better, at 0.60. Pairs that reacted in the laboratory were left out, though some are allowed here, such as Ti on MgO. The angle was not scored, and the height and the barrier are unchecked. Three pairs that were found later, on Y₂O₃ and BaTiO₃, were missed by 0.4 to 0.6 J/m², and leave those figures nearly as they are. Only 16 of the listed crystals were compared, so the rest are unchecked, as are films of Sb, Bi and compounds.", "properties": {"work of adhesion": {"bar": "missed, with an error in a change of 0.73 J/m² where at most 0.45 was allowed, and 73% of signs right where 80% were needed", "least_change_taken_as_resolved": "0.8 J/m²"}}, "failed": {"a work of adhesion's change between two substrates": "an error in a change of 0.68 J/m², against a bar of 0.45 and 0.60 for predicting no change"}}, "work_of_adhesion_J_per_m2": 1.18, "work_to_part_J_per_m2": 1.18, "work_to_part_before_sides_relax_J_per_m2": 1.41, "work_to_part_by_PET_MAD_J_per_m2": 0.85, "given_back_as_sides_relax_J_per_m2": {"film": 0.06, "ceramic": 0.17}, "contact_angle_degrees": 111, "metal_surface_energy_J_per_m2": 1.85, "ceramic_surface_energy_mean_of_both_faces_J_per_m2": 2.05, "first_layer_above_highest_ceramic_atom_angstrom": 1.83, "first_layer_to_nearest_ceramic_atom": {"Cu–O": {"least_angstrom": 1.98, "mean_angstrom": 2.53, "film_atoms": 14, "film_atoms_near_the_least": 7, "near_means_within_angstrom": 0.35}, "Cu–Y": {"least_angstrom": 2.92, "mean_angstrom": 3.27, "film_atoms": 14, "film_atoms_near_the_least": 7, "near_means_within_angstrom": 0.35}, "Cu–Al": {"least_angstrom": 2.96, "mean_angstrom": 3.42, "film_atoms": 14, "film_atoms_near_the_least": 6, "near_means_within_angstrom": 0.35}}, "in_the_top_angstrom_of_a_cell_of_the_bare_face": "3 O, 2 Y and 2 Al", "area_angstrom2": 78.2, "film_principal_strains": [0.0559, -0.0366], "angle_as_laid_between_film_shortest_in_plane_bond_and_face_shortest_repeat_degrees": 24.8, "k_mesh": [3, 3, 1], "electron_barrier_with_HSE06_edges_eV": 3.36, "ceramic_HSE06_gap_on_its_mesh_eV": 7.38, "barrier_range_over_the_middle_atoms_eV": 0.53, "barrier_definition": "The bulk's HSE06 conduction edge, lined up on the electrostatic potential at the slab's middle atoms, less the slab's r²SCAN+rVV10 Fermi level. The range is the span of those atoms' line-ups. That span is between single sites of a thin, relaxed slab, and isn't the mean's error. In 173 test designs the innermost atoms alone moved the mean by at most about 0.25 eV.", "bulk_HSE06_and_r2SCAN_edges_seconds_on_16_CPUs": 37, "crystals": ["YAlO₃ is indexed in Pnma, with a = 5.310 Å, b = 7.362 Å, c = 5.168 Å, as DFT relaxed it. It started from the Materials Project's entry mp-3792, which PET-MAD relaxed first."], "structure_relaxed_by_PET_MAD": {"cell_angstrom": [[5.31, 7.362, 0.0], [-5.31, 7.362, 0.0], [0.0, 0.0, 28.631]], "elements": ["O", "O", "O", "O", "O", "O", "Y", "Y", "Al", "Al", "Al", "Al", "Y", "Y", "O", "O", "O", "O", "O", "O", "O", "O", "O", "O", "O", "O", "Y", "Y", "Al", "Al", "Al", "Al", "Y", "Y", "O", "O", "O", "O", "O", "O", "O", "O", "O", "O", "O", "O", "Y", "Y", "Al", "Al", "Al", "Al", "Y", "Y", "O", "O", "O", "O", "O", "O", "O", "O", "O", "O", "O", "O", "Y", "Y", "Al", "Al", "Al", "Al", "Y", "Y", "O", "O", "O", "O", "O", "O", "Cu", "Cu", "Cu", "Cu", "Cu", "Cu", "Cu", "Cu", "Cu", "Cu", "Cu", "Cu", "Cu", "Cu", "Cu", "Cu", "Cu", "Cu", "Cu", "Cu", "Cu", "Cu", "Cu", "Cu", "Cu", "Cu", "Cu", "Cu", "Cu", "Cu", "Cu", "Cu", "Cu", "Cu", "Cu", "Cu", "Cu", "Cu", "Cu", "Cu", "Cu", "Cu", "Cu", "Cu", "Cu", "Cu", "Cu", "Cu", "Cu", "Cu", "Cu", "Cu", "Cu", "Cu", "Cu", "Cu"], "positions_angstrom": [[-0.938, 7.49, 5.5], [4.372, 7.49, 5.5], [-0.938, 10.914, 5.5], [-0.938, 3.552, 5.5], [2.663, 5.521, 6.019], [-2.647, 5.521, 6.019], [0.112, 1.84, 6.329], [0.112, 9.202, 6.329], [-2.489, 7.311, 6.464], [2.821, 7.311, 6.464], [-2.49, 11.093, 6.464], [-2.49, 3.731, 6.464], [-0.207, 12.883, 6.278], [-0.207, 5.521, 6.278], [-2.853, 9.202, 6.543], [2.458, 9.202, 6.543], [1.14, 3.955, 7.418], [1.14, 11.317, 7.418], [1.14, 7.088, 7.418], [-4.17, 7.088, 7.418], [3.743, 7.078, 8.01], [-1.567, 7.078, 8.01], [-1.567, 11.327, 8.01], [-1.567, 3.965, 8.01], [-0.134, 9.202, 8.546], [-0.134, 1.84, 8.546], [2.369, 5.521, 8.914], [-2.941, 5.521, 8.914], [-5.296, 7.361, 8.976], [0.015, 7.361, 8.976], [0.015, 3.682, 8.976], [0.015, 11.044, 8.976], [-2.412, 9.202, 9.026], [2.898, 9.202, 9.026], [0.138, 5.521, 9.398], [0.138, 12.884, 9.398], [1.557, 3.358, 10.051], [1.557, 10.72, 10.051], [-3.753, 7.685, 10.051], [1.557, 7.685, 10.051], [-1.092, 7.681, 10.557], [4.219, 7.69, 10.553], [-1.098, 10.717, 10.544], [-1.093, 3.361, 10.556], [2.8, 5.529, 11.175], [-2.518, 5.521, 11.167], [0.263, 1.844, 11.519], [0.266, 9.208, 11.507], [-2.66, 7.355, 11.596], [2.653, 7.371, 11.594], [-2.656, 11.046, 11.588], [-2.662, 3.686, 11.595], [-0.276, 12.897, 11.604], [-0.285, 5.526, 11.605], [-2.798, 9.2, 12.021], [2.521, 9.209, 12.04], [1.074, 4.003, 12.585], [1.05, 11.344, 12.542], [1.077, 7.054, 12.59], [-4.231, 7.059, 12.604], [3.736, 7.097, 13.208], [-1.582, 7.054, 13.218], [-1.591, 11.325, 13.191], [-1.567, 3.984, 13.221], [-0.229, 9.199, 13.822], [-0.151, 1.849, 13.842], [2.421, 5.53, 14.252], [-2.891, 5.508, 14.343], [-5.241, 7.322, 14.113], [0.069, 7.348, 14.099], [0.08, 3.728, 14.106], [0.059, 11.062, 14.053], [-2.508, 9.186, 14.236], [2.872, 9.202, 14.271], [0.097, 5.541, 14.599], [0.025, 12.865, 14.544], [1.6, 3.484, 15.11], [1.579, 10.83, 15.021], [-3.749, 7.545, 15.182], [1.579, 7.611, 15.125], [-0.752, 12.614, 16.827], [-0.45, 15.243, 16.989], [-2.221, 16.826, 17.188], [1.158, 10.995, 16.958], [1.886, 16.227, 17.096], [-0.05, 17.812, 16.965], [-1.889, 19.427, 17.086], [1.539, 13.7, 17.064], [2.295, 18.855, 16.937], [0.317, 20.426, 16.88], [3.822, 14.71, 17.006], [-2.651, 14.171, 16.96], [0.772, 23.085, 16.95], [4.186, 17.274, 17.016], [-0.385, 11.217, 18.977], [-0.026, 13.81, 19.007], [-1.932, 15.354, 19.08], [-3.831, 16.972, 19.033], [2.271, 14.871, 19.097], [0.358, 16.446, 19.042], [-1.51, 18.054, 19.113], [1.864, 12.242, 19.023], [2.641, 17.506, 19.043], [0.75, 19.092, 18.986], [-1.141, 20.668, 19.044], [3.02, 20.106, 18.951], [1.113, 21.675, 18.994], [4.556, 15.92, 19.035], [-0.029, 9.794, 21.075], [0.35, 12.423, 21.075], [-1.546, 14.001, 21.075], [-3.443, 15.578, 21.075], [2.626, 13.475, 21.075], [0.73, 15.052, 21.075], [-1.167, 16.63, 21.075], [-3.064, 18.208, 21.075], [3.006, 16.104, 21.075], [1.109, 17.682, 21.075], [-0.788, 19.259, 21.075], [3.385, 18.734, 21.075], [1.488, 20.311, 21.075], [-0.408, 21.889, 21.075], [-1.04, 12.598, 23.131], [-0.661, 15.228, 23.131], [-2.558, 16.805, 23.131], [0.856, 11.021, 23.131], [1.615, 16.279, 23.131], [-0.282, 17.857, 23.131], [-2.178, 19.435, 23.131], [1.235, 13.65, 23.131], [1.994, 18.909, 23.131], [0.097, 20.486, 23.131], [3.511, 14.702, 23.131], [-2.937, 14.176, 23.131], [0.477, 23.116, 23.131], [3.891, 17.331, 23.131]]}, "structure_relaxed_by_DFT": {"cell_angstrom": [[5.31, 7.362, 0.0], [-5.31, 7.362, 0.0], [0.0, 0.0, 28.631]], "elements": ["O", "O", "O", "O", "O", "O", "Y", "Y", "Al", "Al", "Al", "Al", "Y", "Y", "O", "O", "O", "O", "O", "O", "O", "O", "O", "O", "O", "O", "Y", "Y", "Al", "Al", "Al", "Al", "Y", "Y", "O", "O", "O", "O", "O", "O", "O", "O", "O", "O", "O", "O", "Y", "Y", "Al", "Al", "Al", "Al", "Y", "Y", "O", "O", "O", "O", "O", "O", "O", "O", "O", "O", "O", "O", "Y", "Y", "Al", "Al", "Al", "Al", "Y", "Y", "O", "O", "O", "O", "O", "O", "Cu", "Cu", "Cu", "Cu", "Cu", "Cu", "Cu", "Cu", "Cu", "Cu", "Cu", "Cu", "Cu", "Cu", "Cu", "Cu", "Cu", "Cu", "Cu", "Cu", "Cu", "Cu", "Cu", "Cu", "Cu", "Cu", "Cu", "Cu", "Cu", "Cu", "Cu", "Cu", "Cu", "Cu", "Cu", "Cu", "Cu", "Cu", "Cu", "Cu", "Cu", "Cu", "Cu", "Cu", "Cu", "Cu", "Cu", "Cu", "Cu", "Cu", "Cu", "Cu", "Cu", "Cu", "Cu", "Cu"], "positions_angstrom": [[-0.938, 7.49, 5.5], [4.372, 7.49, 5.5], [-0.938, 10.914, 5.5], [-0.938, 3.552, 5.5], [2.663, 5.521, 6.019], [-2.647, 5.521, 6.019], [0.112, 1.84, 6.329], [0.112, 9.202, 6.329], [-2.489, 7.311, 6.464], [2.821, 7.311, 6.464], [-2.49, 11.093, 6.464], [-2.49, 3.731, 6.464], [-0.207, 12.883, 6.278], [-0.207, 5.521, 6.278], [-2.853, 9.202, 6.543], [2.458, 9.202, 6.543], [1.14, 3.955, 7.418], [1.14, 11.317, 7.418], [1.14, 7.088, 7.418], [-4.17, 7.088, 7.418], [3.743, 7.078, 8.01], [-1.567, 7.078, 8.01], [-1.567, 11.327, 8.01], [-1.567, 3.965, 8.01], [-0.134, 9.202, 8.546], [-0.134, 1.84, 8.546], [2.369, 5.521, 8.914], [-2.941, 5.521, 8.914], [-5.296, 7.361, 8.976], [0.015, 7.361, 8.976], [0.015, 3.682, 8.976], [0.015, 11.044, 8.976], [-2.412, 9.202, 9.026], [2.898, 9.202, 9.026], [0.138, 5.521, 9.398], [0.138, 12.884, 9.398], [1.557, 3.358, 10.051], [1.557, 10.72, 10.051], [-3.753, 7.685, 10.051], [1.557, 7.685, 10.051], [-1.093, 7.685, 10.537], [4.216, 7.693, 10.534], [-1.1, 10.719, 10.526], [-1.095, 3.361, 10.535], [2.791, 5.532, 11.156], [-2.519, 5.525, 11.154], [0.264, 1.847, 11.522], [0.268, 9.21, 11.511], [-2.654, 7.359, 11.591], [2.655, 7.374, 11.59], [-2.654, 11.05, 11.584], [-2.656, 3.689, 11.587], [-0.285, 12.9, 11.624], [-0.284, 5.53, 11.618], [-2.784, 9.203, 12.001], [2.532, 9.214, 12.017], [1.07, 3.989, 12.556], [1.057, 11.34, 12.525], [1.074, 7.077, 12.567], [-4.228, 7.076, 12.58], [3.739, 7.1, 13.179], [-1.574, 7.053, 13.193], [-1.585, 11.341, 13.162], [-1.56, 3.994, 13.192], [-0.229, 9.207, 13.805], [-0.145, 1.853, 13.824], [2.436, 5.543, 14.271], [-2.906, 5.511, 14.31], [-5.23, 7.335, 14.095], [0.08, 7.353, 14.082], [0.097, 3.733, 14.086], [0.066, 11.066, 14.037], [-2.502, 9.19, 14.222], [2.875, 9.218, 14.249], [0.12, 5.548, 14.565], [0.04, 12.875, 14.488], [1.624, 3.5, 15.073], [1.582, 10.837, 15.001], [-3.731, 7.55, 15.147], [1.587, 7.625, 15.1], [-0.774, 12.587, 16.848], [-0.458, 15.206, 16.991], [-2.23, 16.801, 17.15], [1.135, 10.981, 16.921], [1.864, 16.199, 17.06], [-0.059, 17.791, 16.966], [-1.905, 19.398, 17.057], [1.519, 13.667, 17.034], [2.272, 18.827, 16.918], [0.304, 20.406, 16.844], [3.812, 14.689, 17.006], [-2.664, 14.158, 16.956], [0.748, 23.073, 16.9], [4.17, 17.26, 17.002], [-0.385, 11.19, 18.958], [-0.023, 13.796, 18.99], [-1.939, 15.338, 19.052], [-3.828, 16.948, 18.988], [2.268, 14.851, 19.058], [0.357, 16.425, 19.015], [-1.518, 18.03, 19.074], [1.862, 12.218, 18.989], [2.632, 17.48, 19.009], [0.743, 19.076, 18.955], [-1.145, 20.644, 19.012], [3.014, 20.086, 18.936], [1.105, 21.661, 18.949], [4.554, 15.899, 19.009], [-0.012, 9.773, 21.033], [0.367, 12.403, 21.033], [-1.53, 13.98, 21.033], [-3.426, 15.558, 21.033], [2.643, 13.454, 21.033], [0.746, 15.032, 21.033], [-1.15, 16.61, 21.033], [-3.047, 18.187, 21.033], [3.022, 16.084, 21.033], [1.126, 17.661, 21.033], [-0.771, 19.239, 21.033], [3.402, 18.713, 21.033], [1.505, 20.29, 21.033], [-0.392, 21.868, 21.033], [-1.024, 12.578, 23.089], [-0.644, 15.207, 23.089], [-2.541, 16.785, 23.089], [0.873, 11.0, 23.089], [1.631, 16.259, 23.089], [-0.265, 17.836, 23.089], [-2.162, 19.414, 23.089], [1.252, 13.63, 23.089], [2.011, 18.888, 23.089], [0.114, 20.466, 23.089], [3.528, 14.681, 23.089], [-2.92, 14.155, 23.089], [0.494, 23.095, 23.089], [3.907, 17.311, 23.089]]}, "run_times": ["search of a film's placings with PET-MAD (136 atoms): 139 s on 16 vCPUs (AMD EPYC).", "r²SCAN+rVV10 relaxation of a slab, 5 runs (56 to 136 atoms): 33 to 366 s each on 16 vCPUs (AMD EPYC).", "r²SCAN+rVV10 levels of a slab (136 atoms): 146 s on 16 vCPUs (AMD EPYC)."]}